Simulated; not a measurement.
{"material": "amorphous Si₇₀Ge₃₀ oxide", "family": "silicate glasses and oxynitrides", "design": {"base": "Si", "second": "Ge", "second_percent": 30, "third": null, "third_percent": 0, "fourth": null, "fourth_percent": 0, "nitrogen": 0}, "nominal_atomic_percent": {"Ge": 10.0, "O": 66.67, "Si": 23.33}, "method": "One cell of this glass, which learned potentials quenched from the melt and DFT then relaxed. One cell's values scatter about the glass's. Springs kept the hot anions from pairing. So fast a quench leaves more disorder than a real glass has, and the composition may really crystallise or unmix. VASP then calculated the cells in r²SCAN+rVV10 at one k-point, without spin. A learned potential proposes how the ions follow a strain or a field, and directions in which it slides are pinned. That can leave one cell's modulus a fifth too high. The moduli are Voigt's averages, an upper bound. Neighbours are counted within 1.32 times the cation's usual distance to its three nearest anions, and their means are over the cations. The mean bond length averages each kind of bond's median. The formation energy is from the elements' crystals and molecules, with no correction. The electrons' responses are plain r²SCAN's. The spectrum is of independent electrons on a finer mesh, with the empty bands raised by HSE06's shift. Tauc's line is fitted where α is 30,000 to 100,000 per cm, and no gap is given where it ends well below the cells' lowest transitions. The index is at 633 nm, from ε∞ in a finite field, with that spectrum's dispersion.", "check_against_measurements": {"summary": "Against measurements on dense films and bulk glasses of oxides and oxynitrides, this method's mean error, and its root-mean-square error in a change, were: density 1% low and 5% (45 cases); Young's modulus 18% low and 21% (29 cases); index 1% high and 3% (34 cases); dielectric constant κ 3% low and 37% (76 cases); Tauc gap 13% low and 23% (31 cases, and 1 with no value). Over amorphous materials of all sorts, they were 1% high and 2% for 50 bond lengths, and 1% high and 13% for 53 coordination numbers. No formation energy or thermal conductivity was compared.", "properties": {"density": {"bar": "met", "least_change_taken_as_resolved": "12%"}, "Young's modulus": {"bar": "missed, with an error in a change of 21% (23% among films), against a bar of 11% and 64% for predicting no change", "least_change_taken_as_resolved": "26%"}, "refractive index": {"bar": "missed, with an error in a change of 4.1% among films, against a bar of 3.5% and 19% for predicting no change", "least_change_taken_as_resolved": "7%"}, "dielectric constant κ": {"bar": "missed, with an error in a change of 37% (45% among films), against a bar of 15% and 90% for predicting no change", "least_change_taken_as_resolved": "57%"}, "Tauc gap": {"bar": "missed, with an error in a change of 23%, against a bar of 9% and 39% for predicting no change", "least_change_taken_as_resolved": "26%"}, "mean bond length": {"bar": "missed, with an error in a change of 2.7% among films, against a bar of 2% and 22% for predicting no change", "least_change_taken_as_resolved": "4%"}, "mean coordination number": {"bar": "missed, with an error in a change of 13% (15% among films), against a bar of 10% and 69% for predicting no change", "least_change_taken_as_resolved": "17%"}}}, "atoms_in_the_cell": {"Ge": 10, "O": 68, "Si": 24}, "density_g_per_cm3": 2.659, "youngs_modulus_gpa": 65.506, "mean_coordination": 4.029, "mean_bond_length_angstrom": 1.655, "formation_energy_ev_per_atom": -2.592, "static_dielectric_constant": 4.34, "refractive_index": 1.51, "tauc_gap_ev": 5.962, "bulk_modulus_gpa": 38.353, "shear_modulus_gpa": 26.95, "electronic_dielectric_constant": 2.252, "hse06_gap_between_levels_at_gamma_ev": 5.18, "failures": [], "structure_from_the_learned_potential": {"cubic_cell_side_angstrom": 11.598, "positions_angstrom": {"Ge": [[1.816, 2.453, 11.062], [0.513, 8.439, 8.811], [8.69, 1.057, 9.36], [10.697, 10.624, 7.127], [9.174, 5.919, 4.604], [10.62, 10.045, 4.626], [4.886, 0.512, 2.319], [5.508, 8.186, 11.204], [1.293, 3.557, 6.43], [11.526, 1.049, 3.169]], "O": [[2.43, 10.832, 6.527], [6.954, 7.396, 0.272], [4.029, 10.74, 1.704], [8.458, 6.605, 8.351], [5.583, 5.195, 11.58], [4.014, 2.596, 8.613], [3.077, 8.695, 3.122], [7.936, 1.914, 3.977], [10.657, 5.148, 0.877], [10.58, 0.857, 1.707], [5.208, 7.622, 4.282], [2.869, 6.366, 4.341], [9.157, 4.918, 10.261], [6.665, 4.941, 9.211], [8.71, 9.541, 10.167], [6.792, 9.977, 8.313], [8.796, 4.144, 7.799], [10.628, 2.195, 4.095], [9.055, 4.2, 4.651], [2.888, 3.96, 3.307], [9.577, 2.853, 0.249], [2.229, 0.718, 8.571], [7.571, 6.577, 4.626], [1.516, 1.666, 2.93], [7.243, 8.519, 2.86], [9.078, 8.846, 7.523], [9.087, 11.251, 8.266], [3.977, 1.946, 2.083], [0.949, 5.628, 2.674], [1.882, 9.382, 0.916], [0.084, 0.476, 7.046], [11.013, 9.817, 0.055], [2.028, 3.32, 0.944], [11.29, 9.977, 8.7], [10.0, 2.093, 8.885], [5.238, 7.156, 9.825], [9.581, 0.31, 11.014], [0.185, 11.05, 3.771], [3.175, 1.36, 10.831], [5.594, 0.402, 3.973], [9.781, 9.094, 3.425], [3.308, 8.548, 5.72], [11.458, 9.327, 6.006], [1.02, 4.532, 5.026], [5.448, 9.767, 10.511], [1.961, 1.943, 6.179], [6.205, 6.096, 2.424], [9.872, 6.655, 6.018], [1.796, 3.574, 9.738], [8.63, 9.938, 1.124], [9.254, 2.17, 6.297], [1.979, 8.481, 7.928], [4.821, 0.155, 9.035], [10.043, 6.342, 3.158], [11.351, 3.595, 7.229], [8.049, 10.978, 3.447], [11.043, 7.176, 8.267], [3.989, 5.025, 9.442], [0.915, 8.039, 10.463], [8.044, 4.97, 0.989], [0.284, 1.634, 11.128], [6.563, 0.845, 1.789], [11.528, 7.586, 1.31], [4.298, 8.219, 0.865], [9.6, 10.978, 5.718], [2.477, 4.427, 7.371], [7.144, 1.379, 9.758], [4.304, 9.499, 7.954]], "Si": [[0.557, 8.683, 0.303], [3.33, 9.277, 1.643], [8.344, 9.811, 8.602], [7.11, 0.681, 3.352], [9.898, 2.994, 7.531], [11.185, 6.175, 2.023], [10.464, 1.51, 0.252], [8.416, 9.605, 2.697], [3.623, 1.169, 9.266], [8.244, 5.122, 8.94], [3.609, 7.799, 4.356], [5.385, 5.546, 9.993], [1.686, 0.578, 7.052], [9.195, 2.596, 4.738], [9.362, 4.471, 0.192], [6.56, 7.211, 3.544], [2.976, 9.378, 7.037], [6.716, 5.892, 0.917], [3.075, 3.907, 8.775], [1.945, 5.155, 3.85], [5.323, 10.232, 8.95], [2.596, 2.712, 2.337], [9.491, 10.236, 11.409], [9.636, 7.288, 7.483]]}}, "structure_relaxed_by_dft": {"cubic_cell_side_angstrom": 11.583, "positions_angstrom": {"Ge": [[1.799, 2.439, 11.042], [0.509, 8.428, 8.809], [8.668, 1.059, 9.351], [10.677, 10.621, 7.128], [9.176, 5.905, 4.596], [10.602, 10.011, 4.629], [4.895, 0.522, 2.298], [5.524, 8.183, 11.197], [1.278, 3.561, 6.415], [11.525, 1.035, 3.173]], "O": [[2.426, 10.824, 6.525], [6.967, 7.381, 0.276], [4.03, 10.733, 1.694], [8.44, 6.591, 8.329], [5.562, 5.2, 11.565], [4.004, 2.619, 8.609], [3.086, 8.687, 3.122], [7.945, 1.908, 3.957], [10.644, 5.145, 0.856], [10.567, 0.858, 1.714], [5.202, 7.599, 4.29], [2.854, 6.362, 4.342], [9.133, 4.909, 10.237], [6.638, 4.939, 9.191], [8.698, 9.522, 10.146], [6.78, 9.967, 8.293], [8.761, 4.121, 7.782], [10.641, 2.194, 4.101], [9.058, 4.186, 4.654], [2.884, 3.954, 3.3], [9.568, 2.843, 0.237], [2.227, 0.739, 8.565], [7.575, 6.567, 4.62], [1.542, 1.637, 2.942], [7.217, 8.508, 2.856], [9.064, 8.83, 7.505], [9.078, 11.237, 8.248], [3.988, 1.957, 2.056], [0.951, 5.62, 2.654], [1.883, 9.378, 0.919], [0.08, 0.49, 7.044], [11.003, 9.818, 0.053], [1.989, 3.301, 0.948], [11.274, 9.97, 8.703], [9.989, 2.09, 8.882], [5.243, 7.165, 9.811], [9.552, 0.303, 11.003], [0.179, 11.01, 3.755], [3.177, 1.366, 10.825], [5.597, 0.405, 3.954], [9.761, 9.045, 3.435], [3.317, 8.543, 5.724], [11.446, 9.313, 6.014], [1.004, 4.528, 5.005], [5.476, 9.771, 10.51], [1.959, 1.95, 6.167], [6.196, 6.081, 2.427], [9.876, 6.647, 6.006], [1.774, 3.575, 9.726], [8.622, 9.904, 1.124], [9.244, 2.143, 6.292], [1.969, 8.464, 7.916], [4.825, 0.173, 9.029], [10.026, 6.323, 3.139], [11.322, 3.603, 7.217], [8.062, 10.961, 3.436], [11.023, 7.162, 8.268], [3.957, 5.047, 9.438], [0.914, 8.025, 10.458], [8.03, 4.946, 0.988], [0.279, 1.594, 11.095], [6.578, 0.833, 1.766], [11.503, 7.59, 1.313], [4.302, 8.212, 0.863], [9.58, 10.964, 5.708], [2.454, 4.44, 7.359], [7.12, 1.39, 9.741], [4.28, 9.493, 7.983]], "Si": [[0.557, 8.681, 0.308], [3.332, 9.269, 1.643], [8.331, 9.798, 8.581], [7.117, 0.675, 3.336], [9.877, 2.981, 7.522], [11.171, 6.168, 2.005], [10.446, 1.494, 0.251], [8.407, 9.576, 2.697], [3.627, 1.186, 9.258], [8.217, 5.109, 8.918], [3.606, 7.789, 4.36], [5.364, 5.551, 9.977], [1.684, 0.587, 7.046], [9.196, 2.581, 4.735], [9.347, 4.458, 0.183], [6.55, 7.195, 3.547], [2.971, 9.369, 7.038], [6.707, 5.876, 0.92], [3.053, 3.925, 8.766], [1.938, 5.151, 3.835], [5.321, 10.234, 8.95], [2.596, 2.703, 2.331], [9.475, 10.218, 11.392], [9.626, 7.274, 7.471]]}}, "run_times": ["melt and quench on the learned potential PET-MAD-S 1.6, 6 runs (99 to 102 atoms): 3,506 to 9,438 s each on 4 vCPUs (AMD EPYC, Intel Xeon).", "r²SCAN+rVV10 relaxation in VASP, 6 runs (99 to 102 atoms): 365 to 1,252 s each on 16 vCPUs (AMD EPYC, Intel Xeon).", "r²SCAN response to a field in VASP, 4 runs (99 to 102 atoms): 1,110 to 1,811 s each on 16 vCPUs (AMD EPYC, Intel Xeon).", "r²SCAN response to a field in VASP (again, by damped steps, as the Born charges had missed their sum rule), 3 runs (99 to 102 atoms): 1,234 to 3,696 s each on 16 vCPUs (AMD EPYC).", "r²SCAN+rVV10 force constants in VASP, 4 runs (99 to 102 atoms): 768 to 1,314 s each on 16 vCPUs (AMD EPYC, Intel Xeon).", "r²SCAN+rVV10 elastic constants in VASP, 6 runs (99 to 102 atoms): 1,489 to 3,454 s each on 16 vCPUs (AMD EPYC, Intel Xeon).", "HSE06 levels in VASP, 4 runs (99 to 102 atoms): 189 to 420 s each on 16 vCPUs (AMD EPYC, Intel Xeon).", "r²SCAN optical spectrum in VASP, 4 runs (99 to 102 atoms): 503 to 1,404 s each on 16 vCPUs (AMD EPYC, Intel Xeon)."]}